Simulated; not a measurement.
{"formula": "NaCr2Cl6", "space_group": "C2/m", "property": "relaxed structure and formation energy", "method": {"name": "r²SCAN+U (U = 1 eV on Cr)", "program": "dft", "known_error": "On oxides and halides with a U in our tests, it missed measured formation enthalpies by 0.03 eV per atom and volumes by 1% on average. Its competing phases and elements may have used any of our builds. Put on one zero, their energies agreed within 0.13 meV per atom in nine of ten, but about one magnetic run in fifty ended in another state."}, "notes": ["A learned potential took the relaxation's first steps, and DFT finished it. No distortion of lower symmetry was looked for, except any that an order of spins or orbitals brings, so the crystal may be unstable against one.", "The hull is built from a list of measured and predicted phases of these elements, in the same method. Most of those were relaxed by a learned potential and then loosely by DFT, which in a few left the potential's cell as it was.", "The energies of the metals with a U, and of O₂, F₂ and Cl₂, each have a shift that is fitted to measured formation enthalpies.", "A label such as Cl1 counts that element's sites, in the structure's order.", "The formation energy is relative to bcc Na, Cr's fitted energy and Cl₂'s fitted energy.", "In our tests on five chlorides and bromides, the gap in r²SCAN with a U was up to 1.5 eV too narrow.", "r²SCAN+U can choose the wrong magnetic order, or give one to a crystal that really has none.", "With a U, an order of the d orbitals can distort a crystal far more than it really does."], "caution": "Some of these results are doubtful; see the notes after them.", "structure": {"cell": {"a": 6.178, "b": 11.111, "c": 6.081, "beta": 90.36}, "sites": [["Na", "2a", 0, 0, 0], ["Cr", "4h", 0, 0.3302, 0.5], ["Cl", "4i", 0.3555, 0, 0.7157], ["Cl", "8j", 0.1878, 0.1816, 0.272]], "relaxed_in": "r²SCAN+U (U = 1 eV on Cr)", "before_relaxation": {"source": "a calculated one from the Alexandria database", "space_group": "P-31m", "cell": {"a": 6.323, "c": 6.179}, "sites": [["Na", "1a", 0, 0, 0], ["Cr", "2d", "1/3", "2/3", 0.5], ["Cl", "6k", 0.3651, 0, 0.2805]]}}, "values": {"formation_energy_eV_per_atom": -1.521, "energy_above_hull_meV_per_atom": 25, "band_gap_eV": 0.06, "gap_is_direct": false, "least_direct_gap_eV": 0.18, "density_g_per_cm3": 2.7, "volume_Å3_per_atom": 23.19, "magnetic_order": "ferromagnetic", "kind_of_order_is_decided_in_this_method": false, "net_moment_μB_per_formula_unit": 7.0, "dimensions_of_bonding": 3, "is_polar": false, "nearest_neighbours_Å": {"Cr–Cl": 2.37, "Na–Cl": 2.8}, "neighbours": {"Na": "6 Cl (2 at 2.80 and 4 at 2.85 Å) [NaCl₆ octahedron]", "Cr": "6 Cl (2 at 2.37, 2 at 2.45 and 2 at 2.47 Å) [CrCl₆ octahedron, angles 80 to 95°]", "Cl1": "2 Cr at 2.47 Å (100° apart) and 1 Na at 2.80 Å", "Cl2": "2 Cr at 2.37 and 2.45 Å (95° apart) and 1 Na at 2.85 Å"}, "shortest_distances_of_other_pairs_Å": {"Cr–Cr": 3.57}, "lowest_mixture_of_other_formulas": [{"formula": "CrCl3", "space_group": "C2/m", "share_of_atoms": 0.444, "formation_energy_eV_per_atom": -1.42, "structure_is_from": "the Materials Project"}, {"formula": "CrCl2", "space_group": "Cmc2_1", "share_of_atoms": 0.333, "formation_energy_eV_per_atom": -1.352, "structure_is_by_analogy": true}, {"formula": "NaCl", "space_group": "Fm-3m", "share_of_atoms": 0.222, "formation_energy_eV_per_atom": -2.086, "structure_is_from": "the Materials Project"}], "energy_above_that_mixture_meV_per_atom": 25}, "notes_on_the_results": {"notes": ["Another state ties with parallel spins, which are shown by convention.", "The lowest orders that were compared lie within 1 meV per magnetic atom of each other, so in this method the crystal would order only below about 10 K, if at all, unless other pairs of spins couple more strongly.", "The crystal's relaxation began in space group P-31m with 9 atoms in the primitive cell, and didn't keep that symmetry.", "Through its 6 Cl, Na shares corners with 12 Cr. Through its 6 Cl, Cr shares edges with 3 Cr, and corners with 6 Na.", "The CrCl₂ in the mixture lies 4 meV per atom below a measured form, which is in space group Pnnm (COD 2310476).", "No other structure of this formula was found to lie lower.", "The magnetic order is undecided, since the lowest states are too close to rank with confidence.", "Occupations of the d shells' natural orbitals, out of 1 for each spin, with U = 1 eV on Cr: Cr, majority 0.99 × 3, 0.69, 0.32 and minority 0.20, 0.16, 0.06 × 2, 0.05.", "The electrons with a U may settle in several states, and this is the lowest that a search found in this cell. The orbitals with a U have less symmetry than the starting structure, and the atoms were free to follow.", "The band gap is indirect, from the zone-boundary point k = (0, 0, 0.5) to a point near k = (0.16, 1, −0.42). Both edges of the gap belong to the majority spin. The least direct gap within one spin lies at the zone-boundary point k = (0.5, 0.5, −0.5). Here k is in the reciprocal axes of the conventional cell."]}, "run_times": {"relaxation_and_ground_state": ["The learned potential PET-OMat, first guess at the structure, which DFT may not use (9 atoms): 11 s on 4 vCPUs (AMD EPYC).", "r²SCAN+U single point (9 atoms, 4×4×4 k-mesh, spin-polarised): 27 s on 4 vCPUs (Intel Xeon).", "r²SCAN+U search for the lowest filling of the orbitals, 3 runs (9 atoms, spin-polarised, light settings): from 17 s (20 k-points) to 3.7 min (3×3×3 k-mesh) on 4 vCPUs (Intel Xeon), summing to 5.1 min.", "r²SCAN+U single point, 11 runs (9 atoms, spin-polarised): from 12 s (3×3×3 k-mesh, light settings) to 1.9 min (4×4×4 k-mesh) on 4 vCPUs (Intel Xeon), summing to 6.2 min.", "r²SCAN+U single point, 21 runs (spin-polarised): from 6 s (9 atoms, 160 k-points, light settings) to 51 s (36 atoms, 40 k-points, light settings) on 16 vCPUs, summing to 7.3 min.", "r²SCAN+U relaxation, 3 runs (9 atoms, spin-polarised): from 17 s (180 k-points, 5 steps) to 29 s (6×6×6 k-mesh, 6 steps) on 16 vCPUs (Intel Xeon), summing to 73 s.", "r²SCAN+U single point with band energies, 2 runs (9 atoms, 432 k-points, spin-polarised): 14 s (bands at 61 k-points) and 98 s (bands at 308 k-points) on 16 vCPUs (Intel Xeon).", "Together these used 3.6 vCPU-hours."]}}